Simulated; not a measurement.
{"formula": "Sc2HfZr6", "space_group": "C2/m", "property": "orbital make-up of the electronic states", "method": {"name": "r²SCAN, with Löwdin's projections of the states", "program": "our DFT code", "known_error": "In our tests on 61 crystals, our DFT code and VASP agreed within 0.05 eV on a centre and 1 point on a share nine times in ten, but another choice of orbitals often changes a share by 10 to 60% of itself, and typically moves a centre by 0.1 eV, or by 0.3 for an early metal's d and 0.7 for a metal's p."}, "notes": ["Our DFT code projects the states on free atoms' orbitals, made orthogonal by Löwdin's method, and our own script averages over energy, so counts and shares are approximate.", "A shell's centre is the mean energy of the middle 80% of its filled states, over all its element's atoms, and its marks are the means around their 10% and 90% points. Its count includes its share of the bonds, so a formally empty shell has one too.", "Energies are from the Fermi level, and states are counted down to −17 eV. A shell may have gaps between its marks, so its centre is a mean and needn't be a level. Weight in a distant band can pull a mark far out, and the centre too.", "Densities of states are of both spins, and are converged to about 5%, except beside narrow peaks and in dips. Those at the Fermi level are averaged over about 0.1 eV, so beside a steep edge they take in its tail.", "The rest of the states lies in shells that aren't named, such as most elements' outer s, or in no orbital, as between the atoms. Most metals' empty p shells aren't projected on, so their neighbours' counts and shares take in part of that weight.", "The d shell of Sc is wide enough to take in part of the neighbours' states, so its weight in the filled states and at the Fermi level can be too high.", "These states are calculated without spin–orbit coupling, which would split Hf 5d."], "values": {"filled_shells": {"Sc 3d": {"electrons_per_atom": 1.8, "centre_eV": -1.13, "lower_mark_eV": -2.5, "upper_mark_eV": -0.2}, "Hf 5d": {"electrons_per_atom": 3.0, "centre_eV": -1.3, "lower_mark_eV": -2.6, "upper_mark_eV": -0.3}, "Zr 4d": {"electrons_per_atom": 3.1, "centre_eV": -1.34, "lower_mark_eV": -2.6, "upper_mark_eV": -0.3}}, "states_at_the_fermi_level_per_eV_per_atom": 1.07, "mean_states_per_eV_per_atom_in_ranges_from_the_fermi_level": {"−1.5 to 0 eV": 1.24, "−0.3 to 0 eV": 1.3, "0 to 0.3 eV": 1.04, "0 to 1.5 eV": 1.32}, "shares_at_the_fermi_level_percent": {"Zr 4d": 55, "Sc 3d": 20, "Hf 5d": 10, "the rest": 15}, "states_at_the_fermi_level_per_eV_per_atom_of_its_element": {"Sc 3d": 0.96, "Hf 5d": 0.92, "Zr 4d": 0.89}}, "structure": {"cell": {"a": 16.928, "b": 3.238, "c": 7.94, "beta": 103.55}, "sites": [["Sc", "4i", 0.4064, 0, 0.6714], ["Hf", "2a", 0, 0, 0], ["Zr", "4i", 0.0733, 0, 0.6667], ["Zr", "4i", 0.2604, 0, 0.33], ["Zr", "4i", 0.3356, 0, 0.0028]], "relaxed_in": "r²SCAN", "starting_structure": "a calculated one from the Alexandria database"}, "ground_state": {"method": "r²SCAN", "program": "our DFT code", "energy_above_hull_meV_per_atom": 66, "magnetic_order": "none"}, "notes_on_the_results": {"notes": ["Within 1.5 eV of the Fermi level the density of states, per eV and atom and averaged over about 0.1 eV, is highest (1.67) at +0.85 eV. Within 1.5 eV of the Fermi level it is lowest (1.05) at +0.25 eV."]}, "run_times": {"this_property": ["Our DFT code, r²SCAN single point with density of states (9 atoms, 605 k-points, 3,969-point k-mesh for the density of states): 79 s on 16 vCPUs (AMD EPYC)."]}}